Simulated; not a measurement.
{"formula": "Fe3Cr12S20", "space_group": "P-1", "property": "relaxed structure and formation energy", "method": {"name": "r²SCAN", "program": "dft", "known_error": "On magnetic metals in our tests, it missed measured formation enthalpies by 0.08 eV per atom and volumes by 2% on average. Its competing phases and elements may have used any of our builds. Put on one zero, their energies agreed within 0.13 meV per atom in nine of ten, but about one magnetic run in fifty ended in another state."}, "notes": ["A learned potential took the relaxation's first steps, and DFT finished it. No distortion of lower symmetry was looked for, except any that an order of spins or orbitals brings, so the crystal may be unstable against one.", "The hull is built from a list of measured and predicted phases of these elements, in the same method. Most of those were relaxed by a learned potential and then loosely by DFT, which in a few left the potential's cell as it was.", "In our tests the cohesive energies of 22 transition metals missed by 0.4 eV per atom on average, and a compound carries its elements' errors in proportion.", "The states at the Fermi level are averaged over about 0.1 eV.", "A label such as Fe1 counts that element's sites, in the structure's order.", "Without a U, r²SCAN can turn an insulating sulfide or selenide with moments into a metal, as r²SCAN did GaV₄S₈ in our tests, though most such metals had no gap in HSE06 either.", "r²SCAN can give a metal moments that are too large, or that the real one lacks, and can choose the wrong order.", "r²SCAN's large moments on Cr made several metals' volumes over 5% too large in our tests.", "r²SCAN puts the magnetic metals Cr, Fe and Co too low in energy beside many of their compounds, so this crystal's energy above the hull may be too high."], "caution": "Some of these results are doubtful; see the notes after them.", "values": {"formation_energy_eV_per_atom": -0.949, "energy_above_hull_meV_per_atom": 19, "cohesive_energy_eV_per_atom": 4.23, "band_gap_eV": 0.0, "states_at_fermi_level_per_eV_per_atom": 0.21, "unenhanced_sommerfeld_coefficient_mJ_per_K2_per_mol_of_atoms": 0.49, "density_g_per_cm3": 4.01, "volume_Å3_per_atom": 16.93, "magnetic_order": "ferrimagnetic", "kind_of_order_is_decided_in_this_method": false, "net_moment_μB_per_formula_unit": 26.0, "dimensions_of_bonding": 3, "is_polar": false, "nearest_neighbours_Å": {"Cr–S": 2.34, "Fe–S": 2.43}, "neighbours": {"Fe1 and Fe2": "6 S at 2.43 to 2.52 Å and 2 Cr at 2.95 to 2.96 Å [FeS₆ octahedron, angles 86 to 94°]", "Cr1 and Cr6": "6 S at 2.34 to 2.51 Å and 1 Cr at 3.01 to 3.02 Å [CrS₆ octahedron, angles 85 to 98°]", "Cr2, Cr4 and Cr5": "6 S at 2.35 to 2.51 Å and 1 Fe at 2.95 to 2.96 Å [CrS₆ octahedron, angles 85 to 97°]", "Cr3": "6 S (2 at 2.44, 1 at 2.46 and 3 at 2.48 Å) and 2 Cr at 3.01 and 3.02 Å [CrS₆ octahedron, angles 86 to 94°]", "S1, S8 and S9": "3 Cr at 2.34 to 2.40 Å and 1 Fe at 2.43 to 2.44 Å", "S2, S3, S7 and S10": "4 Cr at 2.43 to 2.51 Å and 1 Fe at 2.48 to 2.50 Å", "S4 and S5": "4 Cr at 2.36 to 2.44 Å", "S6": "3 Cr (1 at 2.41 and 2 at 2.48 Å) and 2 Fe at 2.51 and 2.52 Å"}, "shortest_distances_of_other_pairs_Å": {"Fe–Fe": 3.52}, "lowest_mixture_of_other_formulas": [{"formula": "Cr2S3", "space_group": "R-3", "share_of_atoms": 0.571, "formation_energy_eV_per_atom": -1.044, "structure_is_from": "the Materials Project"}, {"formula": "FeCr2S4", "space_group": "Fd-3m", "share_of_atoms": 0.4, "formation_energy_eV_per_atom": -0.929, "structure_is_from": "the Materials Project"}, {"formula": "Fe", "share_of_atoms": 0.029}], "energy_above_that_mixture_meV_per_atom": 19}, "structure": {"cell": {"a": 8.233, "b": 8.274, "c": 9.186, "alpha": 76.9, "beta": 76.46, "gamma": 86.72}, "sites": [["Fe", "1a", 0, 0, 0], ["Fe", "2i", 0.3984, 0.3976, 0.3982], ["Cr", "2i", 0.06, 0.5295, 0.8059], ["Cr", "2i", 0.1449, 0.6655, 0.3925], ["Cr", "2i", 0.2002, 0.1997, 0.2001], ["Cr", "2i", 0.256, 0.7349, 0.0105], ["Cr", "2i", 0.3451, 0.8655, 0.5928], ["Cr", "2i", 0.4607, 0.9276, 0.2079], ["S", "2i", 0.001, 0.2558, 0.8053], ["S", "2i", 0.1012, 0.3684, 0.3954], ["S", "2i", 0.0975, 0.828, 0.804], ["S", "2i", 0.2016, 0.9421, 0.3925], ["S", "2i", 0.1999, 0.458, 1.0085], ["S", "2i", 0.3022, 0.5707, 0.5957], ["S", "2i", 0.2971, 0.0322, 0.0064], ["S", "2i", 0.3976, 0.1427, 0.5927], ["S", "2i", 0.4011, 0.6547, 0.2072], ["S", "2i", 0.5024, 0.7726, 0.7981]], "relaxed_in": "r²SCAN", "before_relaxation": {"source": "a calculated one from the Materials Project", "space_group": "P-1", "cell": {"a": 7.786, "b": 7.976, "c": 8.647, "alpha": 78.54, "beta": 75.72, "gamma": 88.62}, "sites": [["Fe", "1a", 0, 0, 0], ["Fe", "2i", 0.4078, 0.409, 0.4087], ["Cr", "2i", 0.0336, 0.5159, 0.8352], ["Cr", "2i", 0.1565, 0.6767, 0.3673], ["Cr", "2i", 0.1988, 0.197, 0.1998], ["Cr", "2i", 0.2404, 0.718, 0.0368], ["Cr", "2i", 0.3646, 0.884, 0.5785], ["Cr", "2i", 0.4413, 0.922, 0.2308], ["S", "2i", 0.0252, 0.2417, 0.8018], ["S", "2i", 0.1002, 0.3751, 0.3956], ["S", "2i", 0.1049, 0.8244, 0.8093], ["S", "2i", 0.177, 0.9504, 0.4072], ["S", "2i", 0.2269, 0.4476, 0.9936], ["S", "2i", 0.293, 0.5801, 0.5963], ["S", "2i", 0.3003, 0.0232, 0.0026], ["S", "2i", 0.3773, 0.1633, 0.5979], ["S", "2i", 0.4242, 0.642, 0.203], ["S", "2i", 0.4972, 0.7724, 0.7994]]}}, "notes_on_the_results": {"notes": ["Through its 6 S, Fe1 shares faces with 2 Cr, edges with 2 Cr, and corners with 12 Cr. Through its 6 S, Fe2 shares faces with 2 Cr, edges with 1 Fe and 1 Cr, and corners with 12 Cr. Through its 6 S, each Cr shares faces with 0 to 1 Fe and 0 to 2 Cr, edges with 0 to 2 Fe and 0 to 6 Cr, and corners with 0 to 5 Fe and 1 to 12 Cr (Cr–S–Cr 129 to 132°).", "The formation energy is relative to ferromagnetic bcc Fe, antiferromagnetic bcc Cr and orthorhombic S₈.", "No other structure of this formula was found to lie lower.", "The magnetic order is undecided, since the lowest states are too close to rank with confidence."]}, "run_times": {"relaxation_and_ground_state": ["The learned potential PET-OMat, first guess at the structure, which DFT may not use (35 atoms): 10 s on 4 vCPUs (AMD EPYC).", "r²SCAN single point, 71 runs (spin-polarised): from 19 s (35 atoms, 18 k-points) to 3.1 min (35 atoms, 144 k-points) on 16 vCPUs (AMD EPYC), summing to 1.9 h.", "r²SCAN relaxation, 11 runs (spin-polarised): from 64 s (35 atoms, 75 k-points, 2 steps) to 8.5 min (35 atoms, 144 k-points, 12 steps) on 16 vCPUs (AMD EPYC), summing to 42 min.", "r²SCAN single point with band energies, 2 runs (35 atoms, 144 k-points, spin-polarised): 2.4 min (bands at 8 k-points) and 3.6 min (bands at 196 k-points) on 16 vCPUs (AMD EPYC).", "Together these used 44 vCPU-hours."]}}